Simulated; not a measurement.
{"material": "amorphous Lu₂O₃ on In₂AsP", "family": "amorphous insulators on silicon, germanium and other cubic channels", "design": {"channel": "In2AsP", "host": "Lu", "guest": null, "share": 0.3, "nitrogen": 0}, "what": "one periodic stack of amorphous Lu₂O₃ and In₂AsP(001), with two interfaces", "formula": "In48Lu58As20O99P20", "method": "A stack is periodic, with two abrupt interfaces on In₂AsP(001), and has no native oxide, interlayer, hydrogen or fixed charge. Both of the channel's faces end in In. The insulator has just enough extra anions to take the electrons of the faces' cut bonds. The channel is an unstrained, ordered cell of eight atoms, and not a random alloy. The insulator was melted and quenched between the faces by the learned potential PET-MAD, with every mass set to 25 u, under restraints that keep the channel whole, its back bonds free of anions, the anions apart and the film unpolarised. Then r²SCAN relaxed it for up to about eight steps at one k-point, with the channel's inner planes held, and lined up the two sides by the potentials at their atoms. The insulator's edges are medians over 6 cells of the glass alone, which PET-MAD quenched and r²SCAN relaxed. They are from PBE0 with 1/ε∞ of exact exchange, in one snapshot of PET-MAD's zero-point and 300 K vibrations. The channel's edges are HSE06's at r²SCAN's lattice, with the valence edge raised as spin–orbit coupling raises r²SCAN's. The code is our DFT code, but for the channel's lattice and spin–orbit shift and the glass's ε∞, which are VASP's.", "check_against_measurements": {"summary": "This method failed its check, against internal photoemission from one group on 12 channels and photoemission from seven groups on silicon. Between channels, a change in the insulator's conduction edge over the channel's valence edge was 0.68 eV off (root mean square), where 0.5 was allowed and predicting no change gives 0.70. A change of insulator was 0.69 eV off for electrons, against 0.64, and 0.87 for holes, against 0.92. Without silica, both were about twice as far off as predicting no change. Against internal photoemission, the conduction edges of insulators other than silica lay 0.5 eV too low on silicon, on average, and 0.5 eV too high on germanium. Barriers for holes were 0.7 eV too high on average, and Al₂O₃'s and HfO₂'s on silicon 0.9 to 2.3 eV too high. Nine of the alloy channels weren't compared, SiGe among them. The channel's gap, which the barrier for electrons subtracts, is unchecked, as are the density, the permittivity and the bonds.", "properties": {}}, "caveats": ["The potential feels no long-range field, and it sets where the ions near the interface end up, and so the interface's dipole. Melting eight pairs again in r²SCAN moved their mean barriers by up to 0.7 eV, and the standard errors leave that out.", "A stack has a gap if r²SCAN gives it over 0.3 eV at its one k-point. The others are averaged in, and the mean is unsound if they are the majority.", "By our own rule, a cell is partly crystallised if its cations' strongest Bragg peak is over half a perfect crystal's. Glassy ones have 0.15 to 0.4 of it, and some lie between.", "The hybrid's gaps of these glasses can miss those of real films by about 2 eV either way. Silica's is 9.9 eV against a measured 8.9 (Afanas'ev and Stesmans, 2000)."], "this_stack": {"electron_barrier_ev": 2.732, "hole_barrier_ev": 2.019, "r2scan_gap_at_one_k_point_ev": 1.413}, "mean_of_all_stacks": {"electron_barrier_ev": 2.565, "hole_barrier_ev": 2.186, "percent_with_a_gap": 100.0}, "partly_crystallised": false, "strongest_bragg_peak_of_the_cations": 0.408, "mean_atom_of_the_channel_faces": {"bonds_to_insulator_anions": 2.375, "bonds_to_insulator_cations": 0.125, "bonds_along_the_face": 0.0, "share_with_under_four_bonds": 0.0}, "largest_force_left_ev_angstrom": 0.388, "quench_ps": 13.8, "structure_from_learned_potential": {"lattice_angstrom": [[12.012, 0.0, 0.0], [0.0, 12.012, 0.0], [0.0, 0.0, 31.783]], "sites_fractional": [["In", 0.9582, 0.9793, 0.4713], ["In", 0.2513, 0.26, 0.4691], ["In", 0.9914, 0.4953, 0.4694], ["In", 0.2395, 0.762, 0.464], ["In", 0.4844, 0.9801, 0.4684], ["In", 0.7226, 0.3166, 0.4835], ["In", 0.5007, 0.5028, 0.4857], ["In", 0.7421, 0.7413, 0.4727], ["P", 0.1192, 0.3715, 0.424], ["As", 0.3772, 0.1281, 0.4242], ["P", 0.109, 0.8839, 0.4235], ["As", 0.3722, 0.6184, 0.429], ["P", 0.6086, 0.3921, 0.4244], ["As", 0.8502, 0.1358, 0.4322], ["P", 0.62, 0.867, 0.4245], ["As", 0.877, 0.6305, 0.4233], ["In", 0.9935, 0.2405, 0.3799], ["In", 0.2449, 0.0021, 0.3771], ["In", 0.0044, 0.75, 0.375], ["In", 0.2444, 0.4977, 0.3783], ["In", 0.5074, 0.2516, 0.3771], ["In", 0.7441, 0.9999, 0.3796], ["In", 0.4984, 0.7435, 0.378], ["In", 0.7452, 0.501, 0.3775], ["P", 0.125, 0.125, 0.3307], ["As", 0.375, 0.375, 0.3307], ["P", 0.125, 0.625, 0.3307], ["As", 0.375, 0.875, 0.3307], ["P", 0.625, 0.125, 0.3307], ["As", 0.875, 0.375, 0.3307], ["P", 0.625, 0.625, 0.3307], ["As", 0.875, 0.875, 0.3307], ["In", 0.004, 0.0, 0.2834], ["In", 0.246, 0.25, 0.2834], ["In", 0.004, 0.5, 0.2834], ["In", 0.246, 0.75, 0.2834], ["In", 0.504, 0.0, 0.2834], ["In", 0.746, 0.25, 0.2834], ["In", 0.504, 0.5, 0.2834], ["In", 0.746, 0.75, 0.2834], ["P", 0.125, 0.375, 0.2362], ["As", 0.375, 0.125, 0.2362], ["P", 0.125, 0.875, 0.2362], ["As", 0.375, 0.625, 0.2362], ["P", 0.625, 0.375, 0.2362], ["As", 0.875, 0.125, 0.2362], ["P", 0.625, 0.875, 0.2362], ["As", 0.875, 0.625, 0.2362], ["In", 0.004, 0.25, 0.189], ["In", 0.246, 0.0, 0.189], ["In", 0.004, 0.75, 0.189], ["In", 0.246, 0.5, 0.189], ["In", 0.504, 0.25, 0.189], ["In", 0.746, 0.0, 0.189], ["In", 0.504, 0.75, 0.189], ["In", 0.746, 0.5, 0.189], ["P", 0.125, 0.125, 0.1417], ["As", 0.375, 0.375, 0.1417], ["P", 0.125, 0.625, 0.1417], ["As", 0.375, 0.875, 0.1417], ["P", 0.625, 0.125, 0.1417], ["As", 0.875, 0.375, 0.1417], ["P", 0.625, 0.625, 0.1417], ["As", 0.875, 0.875, 0.1417], ["In", 0.0125, 0.993, 0.0931], ["In", 0.2452, 0.251, 0.0928], ["In", 0.0008, 0.5073, 0.092], ["In", 0.2404, 0.7576, 0.0929], ["In", 0.4921, 0.0073, 0.0952], ["In", 0.7438, 0.2575, 0.0962], ["In", 0.502, 0.5018, 0.0976], ["In", 0.7483, 0.7524, 0.0943], ["P", 0.136, 0.3902, 0.0448], ["As", 0.3617, 0.1171, 0.0426], ["P", 0.1372, 0.8849, 0.037], ["As", 0.3736, 0.6224, 0.0499], ["P", 0.627, 0.3907, 0.049], ["As", 0.8924, 0.1418, 0.0525], ["P", 0.6138, 0.8758, 0.0503], ["As", 0.8901, 0.6504, 0.0419], ["In", 0.0299, 0.2523, 0.0006], ["In", 0.2156, 0.0387, 0.9785], ["In", 0.0529, 0.7368, 0.9868], ["In", 0.271, 0.5036, 0.9931], ["In", 0.5077, 0.2502, 0.0108], ["In", 0.7342, 0.0269, 0.0195], ["In", 0.4974, 0.7461, 0.0032], ["In", 0.7247, 0.549, 0.006], ["O", 0.7992, 0.7135, 0.6064], ["Lu", 0.416, 0.3251, 0.5533], ["O", 0.4782, 0.0698, 0.7654], ["O", 0.9663, 0.5733, 0.7751], ["Lu", 0.4388, 0.2446, 0.7696], ["O", 0.044, 0.7976, 0.9265], ["O", 0.4335, 0.3802, 0.8207], ["O", 0.0393, 0.1093, 0.7573], ["O", 0.3745, 0.1814, 0.5871], ["Lu", 0.7049, 0.5249, 0.6827], ["O", 0.8799, 0.1488, 0.647], ["O", 0.8016, 0.4559, 0.9609], ["O", 0.0958, 0.6476, 0.854], ["O", 0.178, 0.2094, 0.969], ["Lu", 0.9154, 0.7654, 0.6534], ["O", 0.4726, 0.2444, 0.9479], ["O", 0.1364, 0.0991, 0.859], ["Lu", 0.6631, 0.7373, 0.8332], ["O", 0.5767, 0.7569, 0.5698], ["O", 0.5812, 0.3706, 0.5277], ["O", 0.0395, 0.9346, 0.5272], ["O", 0.9045, 0.5478, 0.8755], ["Lu", 0.8419, 0.9456, 0.8222], ["Lu", 0.7511, 0.5278, 0.9017], ["O", 0.148, 0.5988, 0.9632], ["O", 0.5676, 0.7732, 0.8873], ["O", 0.545, 0.0182, 0.528], ["O", 0.551, 0.9527, 0.9378], ["O", 0.5838, 0.9398, 0.6418], ["Lu", 0.6976, 0.8399, 0.9313], ["Lu", 0.1736, 0.7569, 0.6024], ["O", 0.2272, 0.7156, 0.5297], ["Lu", 0.8869, 0.0426, 0.9251], ["O", 0.4639, 0.966, 0.8412], ["O", 0.6825, 0.4389, 0.7417], ["O", 0.8382, 0.7532, 0.824], ["Lu", 0.1238, 0.2317, 0.9048], ["Lu", 0.3875, 0.915, 0.7776], ["Lu", 0.6129, 0.7606, 0.635], ["O", 0.2915, 0.9907, 0.9202], ["O", 0.007, 0.8454, 0.6047], ["O", 0.4263, 0.5642, 0.5472], ["O", 0.174, 0.0306, 0.5976], ["O", 0.8696, 0.2442, 0.7266], ["O", 0.2503, 0.9607, 0.7366], ["Lu", 0.5977, 0.0613, 0.813], ["O", 0.0776, 0.3279, 0.788], ["Lu", 0.2173, 0.9784, 0.5352], ["O", 0.0025, 0.7294, 0.7099], ["Lu", 0.4329, 0.5427, 0.6223], ["Lu", 0.2379, 0.6926, 0.8148], ["O", 0.2263, 0.1523, 0.5203], ["O", 0.335, 0.397, 0.4985], ["O", 0.2925, 0.1667, 0.7987], ["Lu", 0.7703, 0.2883, 0.9514], ["Lu", 0.4183, 0.761, 0.5412], ["O", 0.3329, 0.6696, 0.8723], ["Lu", 0.1426, 0.2483, 0.7255], ["O", 0.0028, 0.3979, 0.6074], ["O", 0.8042, 0.9479, 0.9696], ["Lu", 0.9289, 0.2295, 0.7886], ["O", 0.259, 0.911, 0.8338], ["O", 0.3404, 0.7396, 0.7578], ["Lu", 0.4791, 0.6238, 0.9091], ["Lu", 0.8868, 0.8322, 0.5545], ["O", 0.0554, 0.5063, 0.5313], ["Lu", 0.0113, 0.5477, 0.7136], ["Lu", 0.9603, 0.751, 0.7748], ["O", 0.4623, 0.6895, 0.6594], ["Lu", 0.7128, 0.8754, 0.7295], ["Lu", 0.9074, 0.3307, 0.6618], ["O", 0.0493, 0.0173, 0.6728], ["O", 0.5277, 0.1735, 0.865], ["O", 0.7867, 0.6971, 0.916], ["Lu", 0.9359, 0.7218, 0.8802], ["Lu", 0.5824, 0.1177, 0.9262], ["O", 0.7512, 0.1548, 0.9053], ["O", 0.6752, 0.9038, 0.7991], ["O", 0.0669, 0.383, 0.6929], ["O", 0.011, 0.9099, 0.8398], ["O", 0.2346, 0.5226, 0.7955], ["Lu", 0.9248, 0.318, 0.5509], ["O", 0.3583, 0.4853, 0.9311], ["Lu", 0.9126, 0.054, 0.7095], ["Lu", 0.452, 0.3362, 0.8914], ["O", 0.1246, 0.8009, 0.7777], ["O", 0.8046, 0.907, 0.5001], ["Lu", 0.1317, 0.984, 0.7924], ["Lu", 0.0017, 0.4752, 0.8292], ["O", 0.2119, 0.209, 0.6611], ["Lu", 0.7327, 0.0437, 0.6393], ["Lu", 0.4694, 0.0267, 0.5942], ["Lu", 0.9366, 0.5592, 0.5812], ["O", 0.8463, 0.6705, 0.5295], ["O", 0.2905, 0.3268, 0.7449], ["O", 0.6092, 0.5617, 0.8592], ["O", 0.6629, 0.1683, 0.9876], ["Lu", 0.7178, 0.2624, 0.8488], ["O", 0.8748, 0.5188, 0.6735], ["O", 0.1818, 0.5931, 0.699], ["O", 0.6051, 0.6341, 0.969], ["O", 0.4703, 0.5248, 0.7366], ["O", 0.6286, 0.1385, 0.5966], ["O", 0.6861, 0.7123, 0.6977], ["O", 0.4935, 0.3661, 0.6113], ["Lu", 0.187, 0.21, 0.5865], ["O", 0.2953, 0.2583, 0.8812], ["O", 0.5932, 0.6687, 0.7813], ["O", 0.3953, 0.0686, 0.6564], ["O", 0.6258, 0.6246, 0.4969], ["O", 0.263, 0.6007, 0.6027], ["O", 0.4048, 0.7513, 0.9496], ["O", 0.0616, 0.0332, 0.938], ["O", 0.7679, 0.2279, 0.5395], ["O", 0.9421, 0.236, 0.943], ["Lu", 0.425, 0.875, 0.9007], ["Lu", 0.6874, 0.6099, 0.5606], ["O", 0.0174, 0.1813, 0.5701], ["Lu", 0.3259, 0.0933, 0.8566], ["O", 0.8232, 0.9098, 0.6729], ["O", 0.3456, 0.8911, 0.5766], ["O", 0.3288, 0.4375, 0.6649], ["Lu", 0.7146, 0.0589, 0.5373], ["O", 0.049, 0.633, 0.6241], ["O", 0.698, 0.0668, 0.71], ["O", 0.6204, 0.2458, 0.7892], ["Lu", 0.6636, 0.3265, 0.5934], ["Lu", 0.1989, 0.5636, 0.8997], ["Lu", 0.6861, 0.2683, 0.7232], ["O", 0.5083, 0.2316, 0.7048], ["O", 0.5241, 0.879, 0.7301], ["O", 0.1311, 0.4051, 0.8746], ["O", 0.8856, 0.3717, 0.4889], ["O", 0.6193, 0.5614, 0.6226], ["O", 0.7231, 0.3422, 0.6593], ["O", 0.6602, 0.3592, 0.9023], ["Lu", 0.2425, 0.3484, 0.818], ["Lu", 0.2418, 0.5291, 0.5389], ["O", 0.7945, 0.4481, 0.5739], ["O", 0.3516, 0.8812, 0.4919], ["O", 0.2507, 0.3824, 0.5813], ["Lu", 0.165, 0.476, 0.6376], ["Lu", 0.1302, 0.9298, 0.8902], ["Lu", 0.3885, 0.2633, 0.6543], ["Lu", 0.2253, 0.0115, 0.6651], ["Lu", 0.9915, 0.0346, 0.6079], ["Lu", 0.5193, 0.04, 0.7001], ["O", 0.2223, 0.8351, 0.6569], ["O", 0.7995, 0.9219, 0.8868], ["O", 0.8629, 0.3487, 0.8319], ["O", 0.8168, 0.9828, 0.5832], ["Lu", 0.1919, 0.7697, 0.7157], ["O", 0.7978, 0.1174, 0.817], ["Lu", 0.57, 0.4944, 0.7903], ["Lu", 0.303, 0.4972, 0.7312], ["Lu", 0.4977, 0.7, 0.7253], ["O", 0.881, 0.9121, 0.7558]]}, "structure_after_r2scan": {"lattice_angstrom": [[12.012, 0.0, 0.0], [0.0, 12.012, 0.0], [0.0, 0.0, 31.783]], "sites_fractional": [["In", 0.9621, 0.9756, 0.4727], ["In", 0.2537, 0.2555, 0.4699], ["In", 0.9919, 0.4942, 0.4718], ["In", 0.2437, 0.7559, 0.4648], ["In", 0.487, 0.9754, 0.4686], ["In", 0.7276, 0.3096, 0.4855], ["In", 0.4947, 0.4929, 0.4827], ["In", 0.7306, 0.7402, 0.4744], ["P", 0.1204, 0.37, 0.4248], ["As", 0.3789, 0.1245, 0.4246], ["P", 0.1106, 0.8778, 0.424], ["As", 0.3709, 0.6142, 0.4267], ["P", 0.6134, 0.3854, 0.4254], ["As", 0.8538, 0.133, 0.4329], ["P", 0.6218, 0.867, 0.4232], ["As", 0.875, 0.6306, 0.4258], ["In", 0.9935, 0.2403, 0.3808], ["In", 0.2435, 0.9997, 0.3781], ["In", 0.0019, 0.747, 0.3761], ["In", 0.2419, 0.4952, 0.3781], ["In", 0.5069, 0.2506, 0.3776], ["In", 0.747, 0.0014, 0.38], ["In", 0.4976, 0.7423, 0.3784], ["In", 0.7465, 0.5008, 0.3789], ["P", 0.125, 0.125, 0.3307], ["As", 0.375, 0.375, 0.3307], ["P", 0.125, 0.625, 0.3307], ["As", 0.375, 0.875, 0.3307], ["P", 0.625, 0.125, 0.3307], ["As", 0.875, 0.375, 0.3307], ["P", 0.625, 0.625, 0.3307], ["As", 0.875, 0.875, 0.3307], ["In", 0.004, 0.0, 0.2834], ["In", 0.246, 0.25, 0.2834], ["In", 0.004, 0.5, 0.2834], ["In", 0.246, 0.75, 0.2834], ["In", 0.504, 0.0, 0.2834], ["In", 0.746, 0.25, 0.2834], ["In", 0.504, 0.5, 0.2834], ["In", 0.746, 0.75, 0.2834], ["P", 0.125, 0.375, 0.2362], ["As", 0.375, 0.125, 0.2362], ["P", 0.125, 0.875, 0.2362], ["As", 0.375, 0.625, 0.2362], ["P", 0.625, 0.375, 0.2362], ["As", 0.875, 0.125, 0.2362], ["P", 0.625, 0.875, 0.2362], ["As", 0.875, 0.625, 0.2362], ["In", 0.004, 0.25, 0.189], ["In", 0.246, 0.0, 0.189], ["In", 0.004, 0.75, 0.189], ["In", 0.246, 0.5, 0.189], ["In", 0.504, 0.25, 0.189], ["In", 0.746, 0.0, 0.189], ["In", 0.504, 0.75, 0.189], ["In", 0.746, 0.5, 0.189], ["P", 0.125, 0.125, 0.1417], ["As", 0.375, 0.375, 0.1417], ["P", 0.125, 0.625, 0.1417], ["As", 0.375, 0.875, 0.1417], ["P", 0.625, 0.125, 0.1417], ["As", 0.875, 0.375, 0.1417], ["P", 0.625, 0.625, 0.1417], ["As", 0.875, 0.875, 0.1417], ["In", 0.0134, 0.992, 0.0926], ["In", 0.2459, 0.2495, 0.0924], ["In", 0.0039, 0.5032, 0.0912], ["In", 0.2453, 0.7521, 0.0923], ["In", 0.4922, 0.008, 0.0964], ["In", 0.7455, 0.2556, 0.095], ["In", 0.5001, 0.5038, 0.0965], ["In", 0.7514, 0.7472, 0.0945], ["P", 0.1412, 0.3889, 0.0434], ["As", 0.3586, 0.1101, 0.0433], ["P", 0.1379, 0.8784, 0.0372], ["As", 0.3871, 0.6345, 0.0471], ["P", 0.6235, 0.3873, 0.0481], ["As", 0.8944, 0.1397, 0.0504], ["P", 0.6127, 0.8726, 0.0548], ["As", 0.8902, 0.6431, 0.0408], ["In", 0.0342, 0.2504, 0.9986], ["In", 0.2155, 0.0256, 0.9777], ["In", 0.0577, 0.7255, 0.9872], ["In", 0.2834, 0.5081, 0.9936], ["In", 0.5092, 0.2376, 0.0113], ["In", 0.7395, 0.0103, 0.0223], ["In", 0.4988, 0.7775, 0.9962], ["In", 0.7222, 0.5443, 0.0041], ["O", 0.8279, 0.7038, 0.6127], ["Lu", 0.4265, 0.3126, 0.5549], ["O", 0.4936, 0.0424, 0.7664], ["O", 0.9824, 0.5572, 0.7751], ["Lu", 0.4476, 0.2152, 0.7714], ["O", 0.0374, 0.7875, 0.9277], ["O", 0.4446, 0.3492, 0.8216], ["O", 0.0543, 0.0877, 0.7544], ["O", 0.3864, 0.1666, 0.5885], ["Lu", 0.7106, 0.5008, 0.685], ["O", 0.8982, 0.1238, 0.6478], ["O", 0.7885, 0.4396, 0.9603], ["O", 0.1066, 0.6324, 0.8544], ["O", 0.1801, 0.1963, 0.9686], ["Lu", 0.9551, 0.7834, 0.6549], ["O", 0.4776, 0.2179, 0.9486], ["O", 0.1435, 0.0779, 0.8578], ["Lu", 0.6768, 0.7095, 0.8369], ["O", 0.5884, 0.7345, 0.573], ["O", 0.5965, 0.3789, 0.5294], ["O", 0.0527, 0.946, 0.5265], ["O", 0.9278, 0.5208, 0.8798], ["Lu", 0.853, 0.9213, 0.8246], ["Lu", 0.7654, 0.4895, 0.8965], ["O", 0.1537, 0.5902, 0.962], ["O", 0.5669, 0.7553, 0.8866], ["O", 0.5535, 0.0057, 0.5278], ["O", 0.5481, 0.9123, 0.9467], ["O", 0.5926, 0.9213, 0.641], ["Lu", 0.6994, 0.805, 0.9328], ["Lu", 0.1911, 0.7408, 0.6001], ["O", 0.2407, 0.6949, 0.528], ["Lu", 0.8865, 0.014, 0.9291], ["O", 0.471, 0.941, 0.8421], ["O", 0.6944, 0.4122, 0.7434], ["O", 0.8521, 0.729, 0.8236], ["Lu", 0.1271, 0.2099, 0.9041], ["Lu", 0.3997, 0.8912, 0.7778], ["Lu", 0.6364, 0.741, 0.6371], ["O", 0.295, 0.969, 0.9208], ["O", 0.0277, 0.8253, 0.5946], ["O", 0.4389, 0.5477, 0.5497], ["O", 0.1862, 0.0194, 0.5979], ["O", 0.8798, 0.2186, 0.7284], ["O", 0.2658, 0.9406, 0.7355], ["Lu", 0.6049, 0.0321, 0.8159], ["O", 0.0878, 0.3039, 0.7912], ["Lu", 0.2307, 0.9726, 0.5351], ["O", 0.0185, 0.717, 0.7114], ["Lu", 0.4437, 0.5257, 0.6244], ["Lu", 0.2494, 0.6747, 0.8158], ["O", 0.2409, 0.1481, 0.5214], ["O", 0.3443, 0.3887, 0.4987], ["O", 0.3017, 0.1278, 0.7993], ["Lu", 0.7686, 0.2648, 0.954], ["Lu", 0.4385, 0.7396, 0.5383], ["O", 0.3452, 0.6556, 0.8731], ["Lu", 0.1519, 0.2332, 0.7274], ["O", 0.016, 0.3821, 0.6123], ["O", 0.8003, 0.9198, 0.9728], ["Lu", 0.9408, 0.2054, 0.7905], ["O", 0.2701, 0.8797, 0.8394], ["O", 0.3547, 0.715, 0.7588], ["Lu", 0.4907, 0.6025, 0.9116], ["Lu", 0.8819, 0.807, 0.5565], ["O", 0.0619, 0.4805, 0.5323], ["Lu", 0.0185, 0.5365, 0.7125], ["Lu", 0.9815, 0.7379, 0.7773], ["O", 0.4805, 0.6677, 0.6613], ["Lu", 0.7239, 0.8458, 0.7325], ["Lu", 0.9197, 0.3018, 0.6644], ["O", 0.0437, 0.9602, 0.6681], ["O", 0.5297, 0.1427, 0.8686], ["O", 0.7744, 0.6654, 0.9035], ["Lu", 0.942, 0.697, 0.8807], ["Lu", 0.5806, 0.0806, 0.9308], ["O", 0.7496, 0.1228, 0.9099], ["O", 0.6859, 0.8783, 0.8025], ["O", 0.0732, 0.3667, 0.6964], ["O", 0.0245, 0.8861, 0.836], ["O", 0.2475, 0.4998, 0.7993], ["Lu", 0.9423, 0.3228, 0.5504], ["O", 0.3682, 0.4693, 0.9319], ["Lu", 0.9231, 0.0278, 0.7098], ["Lu", 0.466, 0.3113, 0.8919], ["O", 0.1465, 0.7867, 0.7775], ["O", 0.813, 0.8997, 0.5009], ["Lu", 0.1524, 0.9738, 0.7932], ["Lu", 0.0146, 0.4547, 0.8287], ["O", 0.2157, 0.1872, 0.6634], ["Lu", 0.7426, 0.0258, 0.6406], ["Lu", 0.4762, 0.0054, 0.5955], ["Lu", 0.9217, 0.5427, 0.6047], ["O", 0.8113, 0.6618, 0.5275], ["O", 0.3009, 0.3032, 0.7482], ["O", 0.6092, 0.5308, 0.8616], ["O", 0.6597, 0.147, 0.9904], ["Lu", 0.7292, 0.2313, 0.8505], ["O", 0.8808, 0.4961, 0.6706], ["O", 0.1941, 0.5711, 0.7021], ["O", 0.6174, 0.655, 0.9699], ["O", 0.4829, 0.4989, 0.7382], ["O", 0.6408, 0.1209, 0.5969], ["O", 0.6932, 0.6831, 0.7013], ["O", 0.5057, 0.3475, 0.6131], ["Lu", 0.1956, 0.1995, 0.5888], ["O", 0.3032, 0.2368, 0.8819], ["O", 0.6083, 0.6405, 0.7841], ["O", 0.4009, 0.0464, 0.6572], ["O", 0.5893, 0.6413, 0.4954], ["O", 0.2737, 0.5827, 0.6037], ["O", 0.3967, 0.726, 0.9489], ["O", 0.0648, 0.0234, 0.9362], ["O", 0.778, 0.216, 0.5388], ["O", 0.9429, 0.2272, 0.9425], ["Lu", 0.4066, 0.8346, 0.894], ["Lu", 0.6699, 0.5767, 0.5555], ["O", 0.027, 0.1771, 0.5699], ["Lu", 0.339, 0.0715, 0.86], ["O", 0.8196, 0.8852, 0.6749], ["O", 0.3575, 0.8715, 0.5748], ["O", 0.3392, 0.4165, 0.6669], ["Lu", 0.7239, 0.0474, 0.5387], ["O", 0.0652, 0.6193, 0.6305], ["O", 0.7071, 0.0487, 0.71], ["O", 0.6318, 0.2162, 0.792], ["Lu", 0.6765, 0.3074, 0.5958], ["Lu", 0.2077, 0.5435, 0.9], ["Lu", 0.6954, 0.2403, 0.7255], ["O", 0.5164, 0.2077, 0.7066], ["O", 0.5368, 0.8537, 0.7314], ["O", 0.1418, 0.386, 0.8748], ["O", 0.8889, 0.3659, 0.4873], ["O", 0.6356, 0.5408, 0.6228], ["O", 0.7356, 0.3157, 0.661], ["O", 0.6652, 0.3294, 0.902], ["Lu", 0.2537, 0.3264, 0.8209], ["Lu", 0.2464, 0.512, 0.5403], ["O", 0.8045, 0.4293, 0.5749], ["O", 0.3582, 0.8724, 0.4907], ["O", 0.2639, 0.367, 0.5825], ["Lu", 0.1763, 0.4622, 0.64], ["Lu", 0.131, 0.9112, 0.8896], ["Lu", 0.399, 0.2425, 0.6558], ["Lu", 0.2287, 0.9915, 0.6666], ["Lu", 0.0028, 0.0192, 0.6007], ["Lu", 0.5286, 0.0141, 0.7004], ["O", 0.2308, 0.8163, 0.6561], ["O", 0.8149, 0.8906, 0.8895], ["O", 0.867, 0.3294, 0.8324], ["O", 0.8263, 0.9632, 0.5842], ["Lu", 0.2089, 0.748, 0.7156], ["O", 0.8185, 0.0939, 0.8215], ["Lu", 0.5812, 0.4669, 0.792], ["Lu", 0.3146, 0.4745, 0.7344], ["Lu", 0.5132, 0.674, 0.7275], ["O", 0.89, 0.8919, 0.7569]]}, "definitions": "The barrier for holes is the channel's valence edge less the insulator's, and that for electrons is the insulator's conduction edge less the channel's. By our own rule, the glass's valence edge passes over one filled level for every 20 anions, which in oxides usually puts it 0.2 to 0.7 eV under the highest, and with nitrogen can put it further. Its conduction edge passes over up to as many empty levels that are spread over fewer than ten atoms.", "run_times": ["r²SCAN and HSE06 on the channel's crystal in our DFT code (8 atoms): 118 s on 16 vCPUs (AMD EPYC).", "melt, quench and vibrations of the glass with PET-MAD, 6 runs (100 atoms): 776 to 1,995 s each on 4 vCPUs (AMD EPYC, Intel Xeon).", "r²SCAN relaxation of the glass in our DFT code, 6 runs (100 atoms): 135 to 831 s each on 16 vCPUs (AMD EPYC).", "levels of the glass in our DFT code, once with HSE06 and twice with dielectric-dependent PBE0, 6 runs (100 atoms): 531 to 915 s each on 16 vCPUs (AMD EPYC, Intel Xeon).", "melt and quench of the insulator on the channel with PET-MAD, 10 runs (245 atoms): 1,055 to 3,282 s each on 16 vCPUs (AMD EPYC, Intel Xeon).", "r²SCAN relaxation of the stack in our DFT code, 10 runs (245 atoms): 354 to 1,009 s each on 16 vCPUs (AMD EPYC, Intel Xeon)."]}